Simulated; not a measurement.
{"formula": "SrMg14FeO16", "space_group": "Pmmm", "property": "refractive index and optical absorption", "method": {"name": "r²SCAN+U by independent particles, moved to HSE06's gap, without excitons, local fields, phonons or spin–orbit coupling", "program": "dft", "known_error": "We have no test on magnets, and in our tests on 54 other crystals with direct gaps over 1.2 eV, it missed the refractive index measured below the gap by 3% on average."}, "notes": ["In a magnet one shift for all transitions is crude, and those within an ion's own shell, which colour many such crystals, are missing.", "The onsets share the error of HSE06's gap. In our tests on 44 magnetic insulators of 3d metals, HSE06 missed the measured gap, mostly an edge of absorption, by 0.7 eV on average, and was usually too wide.", "The remaining notes are on the crystal's structure and ground state.", "In our tests on oxides, the gap in r²SCAN with a U missed measured ones by 0.5 eV on average, and was about as often too wide as too narrow.", "r²SCAN+U can choose the wrong magnetic order, or give one to a crystal that really has none."], "caution": "The crystal's structure or ground state is in some doubt; see the notes after the results.", "values": {"refractive_index_at_long_wavelengths": 1.77, "electronic_permittivity": 3.13, "refractive_index_at_589_nm": 1.79, "refractive_index_at_589_nm_by_polarisation": {"along a": 1.81, "along b": 1.79, "along c": 1.78}, "birefringence_at_long_wavelengths": 0.021, "birefringence_at_589_nm": 0.023, "abbe_number": 46, "onset_of_direct_absorption_at_1_per_μm_eV": 4.52, "onset_above_band_gap_eV": 1.49, "onset_of_direct_absorption_at_10_per_μm_eV": 5.9, "direct_absorption_at_589_nm_per_μm": 0, "efficiency_of_an_ideal_solar_cell_0.5_μm_thick_by_direct_absorption_percent": 0.0}, "structure": {"cell": {"a": 4.359, "b": 8.539, "c": 8.596}, "sites": [["Sr", "1a", 0, 0, 0], ["Mg", "1c", 0, 0, 0.5], ["Mg", "1g", 0, 0.5, 0.5], ["Mg", "2o", 0.5, 0.2597, 0], ["Mg", "2p", 0.5, 0.2519, 0.5], ["Mg", "2s", 0.5, 0, 0.26], ["Mg", "2t", 0.5, 0.5, 0.2507], ["Mg", "4u", 0, 0.2559, 0.2578], ["Fe", "1e", 0, 0.5, 0], ["O", "1b", 0.5, 0, 0], ["O", "1d", 0.5, 0, 0.5], ["O", "1f", 0.5, 0.5, 0], ["O", "1h", 0.5, 0.5, 0.5], ["O", "2m", 0, 0.2704, 0], ["O", "2n", 0, 0.2528, 0.5], ["O", "2q", 0, 0, 0.2717], ["O", "2r", 0, 0.5, 0.2621], ["O", "4v", 0.5, 0.2501, 0.2496]], "relaxed_in": "r²SCAN+U (U = 2.5 eV on Fe)", "starting_structure": "a calculated one from the Materials Project"}, "ground_state": {"method": "r²SCAN+U", "program": "dft", "energy_above_hull_meV_per_atom": 110, "magnetic_order": "antiferromagnetic"}, "notes_on_the_results": {"notes": ["Every transition is moved up by 0.30 eV, which makes the least direct gap 3.06 eV, as in HSE06. The band gap in HSE06 is 3.03 eV, and without phonons nothing is absorbed between the two. The calculated cell, of 64 atoms, is nearly 32 copies of a smaller one, whose bands it folds together, so the least direct gap here may be an indirect gap of that smaller cell.", "The transition across r²SCAN+U's least direct gap is forbidden or nearly so: its Kane energy 2|p|²/m is under 0.01 eV. The first transition at that point whose mean Kane energy is 1 eV or more lies 2.32 eV higher.", "Direct absorption that is under 1 per μm, but can still matter in a thick piece, begins at the least direct gap of 3.06 eV.", "Some polarisation reaches 1 per μm at 4.51 eV, and at 5.36 eV all of them do, a spread of 0.85 eV. By axis, it is first reached at 4.54 eV along a, 4.51 eV along b and 5.36 eV along c. In between, the strongest absorption falls back to 0.98 per μm, at 4.61 eV.", "Up to 10 eV, the mean ε₂, smoothed by 0.1 eV, has a peak of 3.9 at 9.7 eV.", "Sunlight (AM1.5G) offers 1.7 mA/cm² above the band gap of 3.03 eV, of which a film 500 nm thick on a mirror, with no reflection at its front, absorbs 0.0. With only the radiative loss of a perfect absorber with that gap, a film's efficiency would be 0.0%.", "The remaining notes are on the crystal's structure and ground state.", "The lowest calculated mixture of competing phases rests on the fitted energy of Fe, with which that metal's compounds are usually off by 0.1 eV for each of its atoms, and seldom by over 0.3. Alloys and other metal-rich compounds of Fe are left out in r²SCAN+U, and one of them might lower the mixture."]}, "run_times": {"this_property": ["HSE06 single point (64 atoms, 2×2×2 k-mesh, spin-polarised): 42 s on 16 vCPUs (AMD EPYC).", "HSE06 single point (64 atoms, 2×2×2 k-mesh, spin-polarised): 36 s on 32 vCPUs (AMD EPYC).", "PBEsol+U single point, 2 runs (64 atoms, 9 k-points, spin-polarised): 19 to 23 s each on 4 vCPUs (AMD EPYC).", "PBEsol+U search for the lowest filling of the orbitals (64 atoms, 9 k-points, spin-polarised, light settings): 62 s on 16 vCPUs (AMD EPYC).", "r²SCAN+U single point with independent-particle optics (64 atoms, 81 k-points, 437 bands, k·p interpolation between the k-points, spin-polarised): 4.7 min on 16 vCPUs (AMD EPYC).", "r²SCAN+U single point with independent-particle optics (64 atoms, 81 k-points, 1 k-point for the optics, 110 empty bands, spin-polarised): 83 s on 16 vCPUs (AMD EPYC).", "Together these used 2.5 vCPU-hours."]}}